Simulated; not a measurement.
{"formula": "KPaV2O8", "space_group": "P-3m1", "property": "electric field gradients and quadrupole couplings", "method": {"name": "r²SCAN", "program": "dft", "known_error": "In our tests on 74 crystals, 83 quadrupole couplings of various elements lay typically 10% from the measured ones, and within 25% four times in five, though small ones can be far off."}, "notes": ["The gradients are for atoms at rest. Vzz is the tensor's principal value of largest size. A coupling is the size of eQVzz/h, for the isotope's tabulated quadrupole moment Q (Stone, IAEA, INDC(NDS)-0833, 2021). A site's number counts its element's sites in the structure's order. The gradients are calculated with harder PAW data than usual, which can change the gradients at elements other than Pa by about a tenth.", "Spin–orbit coupling is left out, which can move the gradients at and beside Pa. In our tests it moved some heavy elements' by next to nothing, and Bi's in Bi₂Se₃ by over half.", "The remaining notes are on the crystal's structure and ground state.", "Few compounds of Pa have been made, so a missing competing phase is likelier than usual.", "Where empty 5f levels set the gap, that in r²SCAN can be far narrower than a hybrid functional's, and we haven't tested it against measurement."], "values": {"sites": {"K": {"Vzz_1e21_V_per_m2": -1.27, "asymmetry": 0.0, "isotope": "39K", "quadrupole_coupling_size_MHz": 1.85, "highest_NQR_line_MHz": 0.925}, "Pa": {"Vzz_1e21_V_per_m2": -28.6, "asymmetry": 0.0, "Vzz_axis": "along c"}, "V": {"Vzz_1e21_V_per_m2": -2.78, "asymmetry": 0.0, "isotope": "51V", "quadrupole_coupling_size_MHz": 3.49, "highest_NQR_line_MHz": 0.748}, "O1": {"Vzz_1e21_V_per_m2": -0.38, "asymmetry": 0.0, "isotope": "17O", "quadrupole_coupling_size_MHz": 0.238, "highest_NQR_line_MHz": 0.071}, "O2": {"Vzz_1e21_V_per_m2": 3.01, "asymmetry": 0.67, "isotope": "17O", "quadrupole_coupling_size_MHz": 1.87, "highest_NQR_line_MHz": 0.521}}}, "structure": {"cell": {"a": 5.806, "c": 7.43}, "sites": [["K", "1a", 0, 0, 0], ["Pa", "1b", 0, 0, 0.5], ["V", "2d", "1/3", "2/3", 0.2427], ["O", "2d", "1/3", "2/3", 0.0264], ["O", "6i", 0.1692, 0.8308, 0.321]], "relaxed_in": "r²SCAN", "starting_structure": "a calculated one from the Alexandria database"}, "ground_state": {"method": "r²SCAN", "program": "dft", "energy_above_hull_meV_per_atom": 0, "magnetic_order": "none"}, "run_times": {"this_property": ["r²SCAN single point with electric field gradients (12 atoms, 240 k-points, 800 eV cutoff): 33 s on 4 vCPUs (Intel Xeon)."]}}